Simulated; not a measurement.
{"what": "the Al 2p and O 1s XPS lines at a defect", "defect": "a vacancy of O", "place": "5.1 Å into the amorphous Al₂O₃ from interface 2, amorphous InGaZn₄O₇ over amorphous Al₂O₃", "stack": "amorphous Al₂O₃ on amorphous InGaZn₄O₇", "series": ["XPS lines: the O vacancy in a stack of amorphous Al₂O₃ on amorphous InGaZn₄O₇, by its depth at interface 2, amorphous InGaZn₄O₇ over amorphous Al₂O₃"], "model": "The clean cell has 273 atoms and is 11.0 × 11.0 Å in the plane. It repeats 14 Å of amorphous InGaZn₄O₇ and 11 Å of amorphous Al₂O₃, with no vacuum. The periodic stack has 14 Å of amorphous InGaZn₄O₇ and 11 Å of amorphous Al₂O₃, with two abrupt interfaces and no hydrogen. Both glasses were melted and quenched together, with walls to keep their cations from mixing, on the learned potential NEP89, and then annealed on the learned potential PET-MAD, while a restraint kept the layers from polarising along the normal. This one was chosen from 10 that r²SCAN relaxed, by their energies, gaps, built-in fields and odd coordinations. r²SCAN aged it by keeping whichever of 490 local disturbances lowered it, and relaxed its atoms and its period at a fixed area. The disorder of so small a cell leaves a built-in field of about 0.6 V/nm in the amorphous Al₂O₃, in r²SCAN. It is one model of many possible local structures.", "method": "XPS binding energies by ΔSCF in VASP 6.6.1, with plane waves to 420 eV and PAW potentials, in the screened hybrid HSE06, the meta-GGA r²SCAN and the GGA PBEsol, each self-consistent. A binding energy is the total energy with one core electron taken from one atom, less the ground state's, with the atoms held. The valence electrons relax about the hole. The hole is spherical and has no spin, and the other core electrons are frozen, so there are no multiplets, spin–orbit splittings, satellites or widths. The structures were relaxed beforehand in our DFT code's HSE06. The runs have the one k-point (¼, ¼, ¼). The electron leaves the cell, and the hole's periodic images are removed by this study's own solution of Komsa and Pasquarello's model, with the layers' calculated optical permittivities. That leaves a lone hole at its nearest interface, with the thick layer on each side going on for ever, and with any layer of under 8.5 Å between them as it is. No layer has free carriers. The defect has the lowest form that a search found near its site, from starts that were built by rule or proposed by learned potentials. It's named as it was built, and its bonds show what it became. Only a few of the added and near atoms have a hole. Most near ones were picked for a bond to an added atom or for the largest change of their potential in our DFT code, so they aren't typical. Each charge has the spin that a search for lower electronic states found in our DFT code, and keeps it with the hole. Of the charges that stayed at the defect, those given are up to three that HSE06 has lowest as the Fermi level crosses the upper half of the gap of amorphous InGaZn₄O₇, with the one at its top, and the neutral one of a bare O vacancy. None under −4 was tried, and those over +4 only for some impurities and added protons. The defect's own images are removed by that model too, with static permittivities, and its cell is lined up with the clean stack at the far atoms. The PAW files are Al_GW, Ga_d, In_d, O and Zn. VASP's warning from BRMIX comes once, as a charged cell's run starts from neutral atoms' densities, and is harmless there. Where mixing didn't settle, a run went on by direct minimisation, and any error from FEXCP is that first try's.", "known_errors": "Against measurements, this study's HSE06 values (r²SCAN's at metals) were off on average by 0.32 eV (28.4%) in 55 shifts of atoms at interfaces or defects (with the right sign in 50 of the 51 of 0.3 eV or more), 0.33 eV (12.1%) in 16 shifts between layers (with the right sign in 16 of the 16 of 0.3 eV or more) and 0.42 eV (42% of a typical shift of 1 eV) in 38 lines counted from another element's or from a metal's Fermi level. Our marks are 25% with nine right signs in ten for each of the first two groups, and 0.5 eV for the third. By those, the first misses. Without GeO₂'s values, whose miss led us to change Ge's PAW file, the first group was 0.29 eV (26.6%) off, and the first misses. 49 more measured values have no calculated one. A measured peak's assignment to a bonding is itself often inferred, and some were measured on another shell, as Ga's and Ge's 3d. Of the shifts in the first two groups, O's 12 were 0.50 eV (32.1%) off. As a test of the frozen core, HSE06's shifts between gas molecules were set against all-electron ΔSCF in PySCF: Al 2p was, on average over 2 shifts, 0.15 eV (12%) off; O 1s was, on average over 15 shifts, 0.02 eV (1%) off. In r²SCAN, a cell of twice the area moved six shifts in three clean stacks by up to 0.04 eV (4% of a shift of 1 eV), and a 4 × 4 mesh of k-points by up to 0.01. A shift between two layers includes this model's interface dipole. Its error can only be judged from the band offsets, which have the functional's own error too. Over this study's defects the size checks average 0.02, 0.03 and 0.07 eV at charges 0, ±1 and ±2 (about 9, 3 and 6% of the initial-state changes), though far-reaching forms have none. At ±3 and ±4, where few have one, the correction for the defect's images averages 0.4 eV (25%). No higher charge has one, so those are the least sure. ", "notes": ["With the defect in charge +2, 5 bonds beyond the defect's own atoms have formed or broken, so the changes include a rearrangement of the stack."], "conventions": "A shift is positive where the binding energy is higher, and counts from a layer's mean line in the clean stack: Al 2p and O 1s from that of the amorphous Al₂O₃ and O 1s from that of the amorphous InGaZn₄O₇. A mean line is that of the layer's regular inner atoms, with their mean initial state and the mean screening of up to three of them. A shift's initial-state part is that of the core's Kohn–Sham level in the ground state, and its final-state part is the rest, which comes from how the hole is screened. Where both layers have an element, each atom's shift counts from the layer in which it lies. No shift between the two layers is given, since this model's interface dipole is probably far from a real stack's. Each binding energy is calculated as a difference from the same line in a gas, and put on an absolute scale by the measured Al 2p at 79.33 eV in Al(C₅H₇O₂)₃ (as given in Schaaf, Lawrence Berkeley Laboratory preprint LBL-4176, 1975, on an old scale that is probably about 0.2 eV low) and O 1s at 539.9 eV in H₂O (as given in Huang, J. Chem. Theory Comput., 20, 7990, 2024). A shift uses no measured value. The valence edge of amorphous InGaZn₄O₇ is its bulk's, at the layer's middle in the clean stack, in each functional's own bands, and a crystal's includes spin–orbit coupling. Its distance from this cell's last filled level is our DFT code's, with r²SCAN's for PBEsol. A measurement from the Fermi level is higher by that level's height over the edge. An IAO charge is an atom's charge in our DFT code's intrinsic atomic orbitals, in HSE06, without the hole. Atoms keep their numbers in the clean stack. A depth counts from the plane that divides two layers, which an interface's own atoms can lie on either side of. Interface 1 is amorphous InGaZn₄O₇ under amorphous Al₂O₃. Interface 2 is amorphous InGaZn₄O₇ over amorphous Al₂O₃. Added atoms follow the last. A change is an atom's binding energy with the defect, less its own in the clean stack. Places in Å count from the defect's centre, with z across the layers. A size check is what a cell of twice the area, relaxed again, would add to a line's initial-state part, going by the potential at that atom in our DFT code's HSE06. The values don't include it.", "mean_lines_of_the_clean_stack": [{"line": "O 1s", "layer": "amorphous InGaZn₄O₇", "inner_atoms": 42, "of_which_a_hole_counts_in_the_mean": 3, "shift_eV": "the zero", "O 1s binding energy from the valence edge of amorphous InGaZn₄O₇, eV": {"HSE06": 527.95, "r²SCAN": 528.76, "PBEsol": 529.07}, "standard_deviation_of_their_initial_state_shifts_in_PBEsol_eV": 0.35, "slope_of_the_layer's_initial_state_shifts_along_z_in_PBEsol_eV_per_nm": -0.35, "part of the line that is screening by the other layers, in the continuum model, eV": 0.03}, {"line": "Al 2p", "layer": "amorphous Al₂O₃", "inner_atoms": 26, "of_which_a_hole_counts_in_the_mean": 3, "shift_eV": "the zero", "Al 2p binding energy on a scale that puts the mean O 1s line of the amorphous Al₂O₃ at 531 eV, eV": {"HSE06": 74.61, "r²SCAN": 74.56, "PBEsol": 74.47}, "standard_deviation_of_their_initial_state_shifts_in_PBEsol_eV": 0.28, "slope_of_the_layer's_initial_state_shifts_along_z_in_PBEsol_eV_per_nm": 0.39, "part of the line that is screening by the other layers, in the continuum model, eV": -0.05}, {"line": "O 1s", "layer": "amorphous Al₂O₃", "inner_atoms": 34, "of_which_a_hole_counts_in_the_mean": 3, "shift_eV": "the zero", "standard_deviation_of_their_initial_state_shifts_in_PBEsol_eV": 0.35, "slope_of_the_layer's_initial_state_shifts_along_z_in_PBEsol_eV_per_nm": 0.39, "part of the line that is screening by the other layers, in the continuum model, eV": -0.05}], "the_same_atoms_in_the_clean_stack": [{"atom": "Al165", "place": "3.3 Å into the amorphous Al₂O₃ from interface 2", "bonds_angstrom": {"O254": 1.737, "O210": 1.774, "O107": 1.787, "O100": 1.874, "O201": 2.029}, "iao_charge": 1.33, "Al 2p shift, eV": {"HSE06": -0.45, "r²SCAN": -0.46, "PBEsol": -0.44}, "parts_of_PBEsol's_shift_eV": {"initial_state": -0.37, "final_state": -0.07}}, {"atom": "O227", "place": "5.3 Å into the amorphous Al₂O₃ from interface 2", "bonds_angstrom": {"Al172": 1.831, "Al182": 1.875, "Al158": 2.017}, "bond_angles_degrees": [106, 117, 134], "iao_charge": -0.88, "O 1s shift, eV": {"HSE06": 0.0, "r²SCAN": 0.0, "PBEsol": 0.0}, "parts_of_PBEsol's_shift_eV": {"initial_state": 0.23, "final_state": -0.23}}, {"atom": "O100", "place": "3.5 Å into the amorphous Al₂O₃ from interface 2", "bonds_angstrom": {"Al169": 1.732, "Al165": 1.874, "Al151": 1.882}, "bond_angles_degrees": [95, 109, 145], "iao_charge": -0.89, "O 1s shift, eV": {"HSE06": 0.03, "r²SCAN": 0.01, "PBEsol": 0.01}, "parts_of_PBEsol's_shift_eV": {"initial_state": 0.0, "final_state": 0.01}}], "with_the_defect": [{"charge": "+2", "net_spin_moment_mu_B": 0, "Fermi levels at which our DFT code's HSE06 has it lowest of the charges that stayed at the defect, in eV over the valence edge of amorphous InGaZn₄O₇ where that layer comes nearest, in a gap of 2.47 eV": [0.0, 2.47], "place": "5.1 Å into the amorphous Al₂O₃ from interface 2", "new_bonds_angstrom": {"O70–Al164": 2.06, "O133–Al182": 1.82, "Al155–O227": 1.81}, "broken_bonds_angstrom": {"Zn60–O80": 2.68, "Al173–O201": 2.81, "Al182–O227": 2.94}, "atoms_with_a_hole": [{"atom": "Al165", "which": "1.8 Å from the defect's centre", "place": "3.3 Å into the amorphous Al₂O₃ from interface 2", "bonds_angstrom": {"O254": 1.704, "O201": 1.738, "O107": 1.753, "O100": 1.799}, "iao_charge": 1.38, "Al 2p shift, eV": {"HSE06": 0.69, "r²SCAN": 0.64, "PBEsol": 0.63}, "parts_of_PBEsol's_shift_eV": {"initial_state": 0.6, "final_state": 0.03}, "change_eV": {"HSE06": 1.14, "r²SCAN": 1.09, "PBEsol": 1.07}, "parts_of_PBEsol's_change_eV": {"initial_state": 0.98, "final_state": 0.09}, "size_check_eV": 0.02}, {"atom": "O227", "which": "4.3 Å from the defect's centre", "place": "5.2 Å into the amorphous Al₂O₃ from interface 2", "bonds_angstrom": {"Al155": 1.807, "Al172": 1.827, "Al158": 2.023}, "bond_angles_degrees": [86, 121, 141], "iao_charge": -0.89, "O 1s shift, eV": {"HSE06": 0.76, "r²SCAN": 0.75, "PBEsol": 0.69}, "parts_of_PBEsol's_shift_eV": {"initial_state": 0.89, "final_state": -0.2}, "change_eV": {"HSE06": 0.76, "r²SCAN": 0.74, "PBEsol": 0.69}, "parts_of_PBEsol's_change_eV": {"initial_state": 0.66, "final_state": 0.03}, "size_check_eV": 0.04}, {"atom": "O100", "which": "1.9 Å from the defect's centre", "place": "3.8 Å into the amorphous Al₂O₃ from interface 2", "bonds_angstrom": {"Al165": 1.799, "Al151": 1.803, "Al169": 1.895}, "bond_angles_degrees": [105, 122, 133], "iao_charge": -0.87, "O 1s shift, eV": {"HSE06": 2.07, "r²SCAN": 2.02, "PBEsol": 1.88}, "parts_of_PBEsol's_shift_eV": {"initial_state": 1.91, "final_state": -0.03}, "change_eV": {"HSE06": 2.04, "r²SCAN": 2.0, "PBEsol": 1.87}, "parts_of_PBEsol's_change_eV": {"initial_state": 1.91, "final_state": -0.04}, "size_check_eV": 0.02}], "near_atoms_angstrom": {"Al165": [-0.34, 0.48, 1.75], "O100": [-0.75, -1.2, 1.25], "O201": [-0.17, 1.94, 0.83], "Al151": [-1.35, -1.58, -0.41], "O209": [-1.51, -0.35, -1.71], "Al155": [0.97, 2.33, -0.39], "O218": [2.39, 1.35, -0.3], "O206": [-0.16, -2.39, -1.4], "O107": [1.11, 0.53, 2.73], "O270": [0.13, 2.56, -1.89], "O254": [-1.75, 0.95, 2.59], "O207": [2.77, -1.83, -0.4], "Al164": [-0.85, -1.52, -3.0], "O198": [1.39, -2.16, 2.43], "Al169": [-0.44, -2.27, 2.79], "O233": [-3.56, 0.18, 0.75], "Al147": [3.64, -0.24, -0.15], "O227": [1.07, 4.12, -0.14]}, "PBEsol's initial-state changes of the near atoms' lines, with no hole, eV": {"Al165 2p": 0.98, "O100 1s": 1.91, "O201 1s": 0.83, "Al151 2p": 0.91, "O209 1s": 1.21, "Al155 2p": 0.83, "O218 1s": 0.97, "O206 1s": 0.71, "O107 1s": 0.84, "O270 1s": 0.3, "O254 1s": 0.59, "O207 1s": 0.99, "Al164 2p": 0.91, "O198 1s": 0.58, "Al169 2p": 1.17, "O233 1s": 0.7, "Al147 2p": 0.83}}, {"charge": "0", "net_spin_moment_mu_B": 0, "Fermi levels at which our DFT code's HSE06 has it lowest of the charges that stayed at the defect, in eV over the valence edge of amorphous InGaZn₄O₇ where that layer comes nearest, in a gap of 2.47 eV": "none", "place": "5.1 Å into the amorphous Al₂O₃ from interface 2", "atoms_with_a_hole": [{"atom": "Al165", "which": "1.7 Å from the defect's centre", "place": "3.4 Å into the amorphous Al₂O₃ from interface 2", "bonds_angstrom": {"O254": 1.739, "O107": 1.8, "O100": 1.845, "O201": 1.963}, "iao_charge": 1.05, "Al 2p shift, eV": {"HSE06": -1.02, "r²SCAN": -1.05, "PBEsol": -0.91}, "parts_of_PBEsol's_shift_eV": {"initial_state": -0.28, "final_state": -0.63}, "change_eV": {"HSE06": -0.57, "r²SCAN": -0.6, "PBEsol": -0.48}, "parts_of_PBEsol's_change_eV": {"initial_state": 0.09, "final_state": -0.57}, "size_check_eV": 0.01}, {"atom": "O227", "which": "4.5 Å from the defect's centre", "place": "5.3 Å into the amorphous Al₂O₃ from interface 2", "bonds_angstrom": {"Al172": 1.825, "Al182": 1.864, "Al158": 1.963}, "bond_angles_degrees": [107, 119, 131], "iao_charge": -0.88, "O 1s shift, eV": {"HSE06": -0.04, "r²SCAN": -0.03, "PBEsol": -0.02}, "parts_of_PBEsol's_shift_eV": {"initial_state": 0.19, "final_state": -0.21}, "change_eV": {"HSE06": -0.04, "r²SCAN": -0.03, "PBEsol": -0.02}, "parts_of_PBEsol's_change_eV": {"initial_state": -0.04, "final_state": 0.02}, "size_check_eV": -0.02}, {"atom": "O100", "which": "2.2 Å from the defect's centre", "place": "3.6 Å into the amorphous Al₂O₃ from interface 2", "bonds_angstrom": {"Al169": 1.756, "Al151": 1.827, "Al165": 1.845}, "bond_angles_degrees": [95, 112, 148], "iao_charge": -0.9, "O 1s shift, eV": {"HSE06": 0.22, "r²SCAN": 0.21, "PBEsol": 0.23}, "parts_of_PBEsol's_shift_eV": {"initial_state": 0.55, "final_state": -0.32}, "change_eV": {"HSE06": 0.19, "r²SCAN": 0.2, "PBEsol": 0.21}, "parts_of_PBEsol's_change_eV": {"initial_state": 0.55, "final_state": -0.34}, "size_check_eV": 0.01}], "near_atoms_angstrom": {"Al155": [0.55, 1.27, -0.42], "Al165": [-0.31, 0.35, 1.67], "Al151": [-1.11, -1.3, -0.32], "O100": [-0.83, -1.4, 1.48], "O209": [-1.47, -0.33, -1.87], "O201": [0.17, 2.18, 1.15], "O218": [2.32, 1.34, -0.32], "O206": [-0.11, -2.35, -1.36], "O270": [0.14, 2.38, -1.77], "O107": [1.1, 0.49, 2.79], "O254": [-1.7, 0.93, 2.55], "O207": [2.81, -1.7, -0.38], "Al164": [-0.78, -1.61, -2.94], "O233": [-3.48, 0.17, 0.74], "Al195": [2.26, -2.65, 0.96], "O198": [1.48, -2.2, 2.51], "O225": [-2.85, -2.29, -0.41], "O227": [1.32, 4.27, -0.21]}, "PBEsol's initial-state changes of the near atoms' lines, with no hole, eV": {"Al155 2p": 0.23, "Al165 2p": 0.09, "Al151 2p": 0.39, "O100 1s": 0.55, "O209 1s": 0.53, "O201 1s": 0.08, "O218 1s": 0.03, "O206 1s": 0.2, "O270 1s": -0.06, "O107 1s": 0.06, "O254 1s": 0.02, "O207 1s": 0.09, "Al164 2p": 0.22, "O233 1s": 0.09, "Al195 2p": 0.07, "O198 1s": 0.06, "O225 1s": 0.1}}], "agreement_of_the_functionals_on_the_changes": {"margin": 0.1, "all methods": {"on_each_atom's_sign": {"agree": 5, "disagree": 0, "too_close_to_tell": 1}, "on_each_pair's_order": {"agree": 15, "disagree": 0}}, "r²SCAN against HSE06": {"on_each_atom's_sign": {"agree": 5, "disagree": 0, "too_close_to_tell": 1}, "on_each_pair's_order": {"agree": 15, "disagree": 0}, "mean_difference": -0.02, "mean_absolute_difference_as_percent_of_the_mean_size": 3.4, "mean_absolute_difference_in_changes_between_atoms_as_percent_of_their_mean_size": 2.7}, "PBEsol against HSE06": {"on_each_atom's_sign": {"agree": 5, "disagree": 0, "too_close_to_tell": 1}, "on_each_pair's_order": {"agree": 15, "disagree": 0}, "mean_difference": -0.03, "mean_absolute_difference_as_percent_of_the_mean_size": 9.3, "mean_absolute_difference_in_changes_between_atoms_as_percent_of_their_mean_size": 9.7}}, "median minutes for one hole on 32 CPUs, with each functional starting from the last one's orbitals": {"PBEsol": 7.0, "r²SCAN": 6.6, "HSE06": 57.4}, "run_times": ["single points of the ground state in VASP, in PBEsol, then r²SCAN, then HSE06, 3 runs (272 to 273 atoms): 3,854 to 7,465 s each on 32 vCPUs (AMD EPYC).", "single points with a core hole in VASP, in PBEsol, then r²SCAN, then HSE06, 18 runs (272 to 273 atoms): 3,255 to 10,407 s each on 32 vCPUs (AMD EPYC, Intel Xeon)."]}